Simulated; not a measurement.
{"formula": "MgAgIn", "space_group": "I4mm", "property": "Bader charges", "method": {"name": "r²SCAN, with Bader's analysis of the density", "program": "our DFT code", "known_error": "In our tests on over 100 crystals, our DFT code's and VASP's mean charges of an element differed by 0.01 e in the median, and by about 0.3 e at most, in perchlorates, where our DFT code's match a calculation with all the electrons."}, "notes": ["A Bader charge is not an oxidation state: in a salt it's usually smaller, and in an alloy it also counts how the atoms share the space.", "Our own script averages the atoms' charges, and gives any maximum of the density on a bond between two like atoms of a non-metal or metalloid to those atoms.", "Electrons between the atoms, as in an electride, count as an atom's unless the density has a maximum there."], "values": {"mean_charges_e": {"Mg": 1.53, "Ag": -0.92, "In": -0.6}, "mean_basin_volumes_Å3": {"Mg": 6.8, "Ag": 26.0, "In": 27.8}}, "structure": {"cell": {"a": 3.691, "c": 8.909}, "sites": [["Mg", "2a", 0, 0, 0], ["Ag", "2a", 0, 0, 0.3412], ["In", "2a", 0, 0, 0.6743]], "relaxed_in": "r²SCAN", "starting_structure": "a calculated one from the Alexandria database"}, "ground_state": {"method": "r²SCAN", "program": "our DFT code", "energy_above_hull_meV_per_atom": 44, "magnetic_order": "none"}, "notes_on_the_results": {"notes": ["The remaining notes are on the crystal's structure and ground state.", "The crystal lies 44 meV per atom above another structure of this formula, one from Alexandria in space group P-62m."]}, "run_times": {"this_property": ["Our DFT code, r²SCAN single point with Bader charges (3 atoms, 3,888 k-points): 24 s on 4 vCPUs (Intel Xeon)."]}}